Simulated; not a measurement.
{"formula": "Sn3Ir2Se3", "space_group": "R-3", "property": "Mössbauer parameters", "of": {"nucleus": "193Ir"}, "method": {"name": "r²SCAN", "program": "dft", "known_error": "These runs use's own PAW data, which differ from the ground state's."}, "notes": ["Spin–orbit coupling is left out, which can move the gradients at and beside Sn and Ir. In our tests it moved some heavy elements' by next to nothing, and Bi's in Bi₂Se₃ by over half.", "Where the asymmetry is near 1, the signs and Vzz's axis say little."], "values": {"sites": {"Ir1": {"isomer_shift_mm_per_s": -0.71, "quadrupole_splitting_mm_per_s": -0.38, "Vzz_1e21_V_per_m2": -2.49, "asymmetry": 0, "Vzz_axis": "along c"}, "Ir2": {"isomer_shift_mm_per_s": -0.72, "quadrupole_splitting_mm_per_s": 0.52, "Vzz_1e21_V_per_m2": 2.99, "asymmetry": 0.93, "Vzz_axis": "at 67° to its shortest bond (to Se)"}}, "mean_isomer_shift_mm_per_s": -0.72}, "structure": {"cell": {"a": 12.75, "c": 15.641}, "sites": [["Sn", "18f", 0.0103, 0.1716, 0.3395], ["Sn", "18f", 0.0608, 0.6049, 0.6068], ["Ir", "6c", 0, 0, 0.2463], ["Ir", "18f", 0.0004, 0.5002, 0.7549], ["Se", "18f", 0.0173, 0.1813, 0.8344], ["Se", "18f", 0.0523, 0.601, 0.1005]], "relaxed_in": "r²SCAN", "starting_structure": "a calculated one from the Materials Project"}, "ground_state": {"method": "r²SCAN", "program": "dft", "energy_above_hull_meV_per_atom": 0, "magnetic_order": "none"}, "notes_on_the_results": {"notes": ["The parameters are for atoms at rest. Velocities are for the γ ray of 73 keV. The splitting has the sign of eQVzz, for the ground level's tabulated quadrupole moment Q of +751 mb (Stone, IAEA, INDC(NDS)-0833, 2021). A site's number counts its element's sites in the structure's order.", "By Löwdin's projections in the DFT code, Ir1's d orbitals hold 8.12 electrons, and dxy + dx²−y² − (dxz + dyz)/2 − dz² is −0.06, with z along the axis of Vzz; Ir2's d orbitals hold 8.12 electrons, and dxy + dx²−y² − (dxz + dyz)/2 − dz² is +0.07, with z along the axis of Vzz. These counts move charge from anions to cations, so they compare only between sites with like neighbours, and to about 0.03 electron. A positive imbalance makes Vzz more positive, but uneven p orbitals, which aren't counted, often outweigh it.", "The isomer shift is against Ir metal, from the density at the nucleus by a straight line that is fitted to the measured shifts of 7 sites. So few sites make the known error itself unsure, and five of them are complex ions, which we calculated in salts of our own choice.", "The remaining notes are on the crystal's structure and ground state.", "At its size, the gap in r²SCAN is typically 20 to 40% too narrow, by our tests, and can be under half the real one."]}, "run_times": {"this_property": ["r²SCAN single point with electric field gradients (32 atoms, 54 k-points): 2.1 min on 4 vCPUs (Intel Xeon).", "r²SCAN single point (32 atoms, 54 k-points): 36 s on 16 vCPUs (AMD EPYC).", "Together these used 18 vCPU-minutes."]}}